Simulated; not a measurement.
{"subject": "A step of wet etching: the Ge–H bond of GeH(SiH₃)₂–H, attacked in water by HO₂⁻, as an oxidant, with 3 further water molecules", "context": "The cluster is a free molecule that stands for one site of SiGe, with no lattice to hold it. The etchant is met in the SC-1 clean. Clusters and etchants are crossed systematically, so this needn't be a workable etch, and one step's rate isn't a film's etch rate.", "cluster_smiles": "[SiH3][GeH:1]([SiH3])[H:2]", "etchant_smiles": "[O-:3][OH:4]", "numbered_atoms": "1 is the centre, 2 leaves it, and 3 or an atom like it attacks, and parts from 4. Protons on N, O, S and halogens are free to move, so the names are of the starting forms.", "total_charge": -1, "method": {"search": "A learned potential (OrbMol-v2), with a correction for the solvent that we fitted to DFT, searched at random for the complexes, intermediates and saddles, with protons passing directly or by way of the other molecules. It kept only paths on which the named etchant breaks the named bond, though a water may bind the centre too, and which leave the cluster's other bonds whole. So an attack by another of the molecules, on another bond or on a capping group may be faster. Most of that search ran on a quicker network that we taught to copy the potential, which then refined the lowest. All structures are closed shells, so no path by way of radicals, or of the solid's own electrons and holes, was searched.", "structures_and_vibrations": "B3LYP-D4 in PySCF, in a C-PCM continuum of water with SMD's radii (but at least 2 Å for metals), then converged the lowest candidates, followed each saddle downhill to both its ends by relaxations in short steps, and gave the vibrations, by differences of its forces. Its basis is def2-SVP on H to F, and def2-TZVP on heavier atoms without the main groups' f functions, with diffuse functions on N, chalcogens and halogens. Every structure, vibration and energy here is from DFT or beyond. ", "energies": "Final energies are single points by PySCF, in the def2-TZVPD basis with density fitting, in SMD's continuum of water at 25 °C, with SMD18's radii for Br and I and at least 2 Å for each metal. Elements past Kr have def2's scalar-relativistic core potentials, and there is no other relativity, no spin–orbit coupling and no counterpoise correction. The second continuum is C-PCM, with 1.2 times the van der Waals radii (1.32 Å for H, and at least 2.4 Å for metals) and no surface tensions. The values in a vacuum are on the same structures. There most ions with two or more negative charges don't bind their last electrons, which only the basis holds in. CCSD(T) is a composite estimate of its basis limit in a vacuum, with ωB97M-V's solvation energy added: Hartree–Fock in quadruple zeta, MP2's correlation extrapolated from triple and quadruple zeta (both by PySCF), and Psi4's DLPNO-CCSD(T) less its local MP2 in triple zeta, with its normal cut-offs, but for a tight one on pairs and looser ones on triples. The bases are jun-cc-pV(n+d)Z for H, B to F and Al to Cl, cc-pwCVnZ for the d block, and aug-cc-pwCVnZ less its highest diffuse shell for the heavier p block, with core potentials from Cu on. The d block's outer cores and the heavier p block's d shells are correlated, and other cores are frozen. On 14 small reactions of ours, the local approximation was 0.014 eV (0.6% of their mean size) from canonical CCSD(T) on average, and at most 0.04 eV (3%), and bound every complex a little too weakly.", "charges_and_bond_orders": "Charges, Wiberg's bond orders (both in intrinsic atomic orbitals) and frontier levels are ωB97M-V's in SMD. Atoms are numbered by their lines in that point's own structure, and angles are in degrees.", "free_energies": "A free energy adds to each method's energy the zero-point and thermal terms of a rigid rotor and harmonic oscillator, with Grimme's free-rotor entropy for soft modes, at 1 mol/L. Each state is the lowest arrangement that was found for it, with no symmetry number or entropy of conformers, so values are for one bond. Changes of conformer and of hydrogen bonds, the moves of protons away from an intermediate's centre or within the reactants' and products' complexes, and a metal's uptake of water are all taken to be fast.", "barriers_and_rates": "The barrier is the largest rise in free energy along the path, from the separate reactants, their complex, or any intermediate that is reached before that rise's top. B3LYP-D4, with estimated thermal terms, judges which minima off the path are so reached. But where such a minimum seemed deep enough to raise the barrier, and its way in lay within about 30 kJ/mol of that top, ωB97M-V at 25 °C settles it for all methods. Every method's barrier is along the path that is lowest by ωB97M-V, which needn't be its own lowest. Rates are Eyring's, with no tunnelling or recrossing. The continuum is that of pure water at 25 °C at every temperature, which is a rough stand-in for a hot or concentrated bath, and its own entropy is counted in the energy. Bringing molecules together costs a gas's entropy here, so a barrier from the separate reactants probably grows too fast with temperature, by roughly 15 kJ/mol in 100 K, and these rates give no reliable activation energy."}, "known_errors": "These calculations missed their check against measurements, in every method. On 31 measured rates of molecules in water, ωB97M-V's barriers are 13 kJ/mol (17%) off on average, which is over a hundredfold in rate. It orders 49 of 53 clearly different pairs of molecules' rates rightly, but its differences are about as far off as the measured ones are large. Against 19 etch rates of Si, Ge and their compounds, each taken as one site's barrier, it's 27 kJ/mol (30%) off, and orders only 16 of 21 clear pairs rightly, so it doesn't predict selectivities. Its 22 activation energies are 30 kJ/mol (51%) too low on average. No molecule tested an oxidation, fluoride's attack on Si, or any bond of Si or Ge but Si–O, and nothing tested HfO₂, ZrO₂, a low-k film or any III–V compound but AlN. For bonds of Ge, ωB97M-V rightly makes SiGe slower than Si in TMAH, but with a barrier 40 kJ/mol (46%) too high. That of Ge in H₂O₂ is 57 (83%) too high, which wrongly makes it slower than Si there, though it really etches far faster. In our oxidations by peroxides, ωB97M-V is on average 14 kJ/mol (about 12% of the barrier) above CCSD(T) at 100 highest saddles whose O–O is over 1.7 Å, by up to 49, but on average level with it at 292 shorter ones. So a barrier with a long O–O is probably too high, and its choice between two mechanisms with unlike O–O lengths is unreliable. The products' complex is the lowest oxidised form that was found, which may lie further steps beyond the last saddle. In our own tests, three new searches in place of the one, with an earlier and less thorough way of following them up, moved 102 barriers by 4 kJ/mol (6%) on average, 13 of them by over 10, and by at most 26. Converging and vibrating the structures again in a triple-zeta basis on every atom moved 21 smaller cases' barriers by 1.2 kJ/mol (1.4%) on average, and by at most 4. The forces leave out the grid's response. Adding it, on a finer grid, moved 34 structures' free energies by 0.3 kJ/mol on average (0.4% of a typical barrier), and by at most 3.", "separate_reactants": {"about": "The zero of every level is the cluster alone at 1 mol/L, and the etchant together with its waters at 1 mol/L, each in the continuum. The etchant's waters are arranged as in a further search, for forms with fewer hydrogen bonds, whose softer vibrations lower the free energy. ", "cluster": {"centre": "Ge2", "centre's_charge": 0.05, "centre's_neighbours": [{"atoms": "Ge2–H7", "group": "H, which leaves", "length_ang": 1.545, "bond_order": 0.97, "charge": -0.07}, {"atoms": "Ge2–Si1", "group": "SiH₃", "length_ang": 2.391, "bond_order": 1.0, "charge": 0.44, "angle_from_the_leaving_atom": 109}, {"atoms": "Ge2–Si3", "group": "SiH₃", "length_ang": 2.391, "bond_order": 1.0, "charge": 0.44, "angle_from_the_leaving_atom": 109}, {"atoms": "Ge2–H8", "group": "H", "length_ang": 1.545, "bond_order": 0.97, "charge": -0.07, "angle_from_the_leaving_atom": 107}], "highest_filled_eV": -9.633, "lowest_empty_eV": 1.108}, "etchant_with_its_waters": {"molecules": "HO₂⁻ + 3 H₂O", "highest_filled_eV": -8.871, "imaginary_modes_counted_as_real_per_cm": ["54i"]}}, "mechanism": "oxidation in one step", "lowest_path_found": [{"point": "the reactants' complex", "molecules": "GeSi₂H₈ + HO₂⁻ + 3 H₂O", "free_energy_at_25_C_kJ_per_mol": {"ωB97M-V": 33.9, "PBE0-D3(BJ)": 34.8, "r²SCAN-D4": 33.7, "LC-ωPBE-D3(BJ)": 35.4, "ωB97M-V in C-PCM": 43.2}, "energy_without_thermal_terms_by_ωB97M-V_kJ_per_mol": -24.4, "centre": "Ge2", "centre's_charge": 0.04, "centre's_neighbours": [{"atoms": "Ge2–H4", "group": "H, which leaves", "length_ang": 1.546, "bond_order": 0.97, "charge": -0.07}, {"atoms": "Ge2–Si1", "group": "SiH₃", "length_ang": 2.39, "bond_order": 1.0, "charge": 0.44, "angle_from_the_leaving_atom": 110}, {"atoms": "Ge2–Si3", "group": "SiH₃", "length_ang": 2.392, "bond_order": 1.0, "charge": 0.44, "angle_from_the_leaving_atom": 109}, {"atoms": "Ge2–H13", "group": "H", "length_ang": 1.547, "bond_order": 0.97, "charge": -0.07, "angle_from_the_leaving_atom": 107}]}, {"point": "saddle 1", "what": "Between the two ends of its descents, Ge2–O5 forms, H4–O5 forms, Ge2–H4 breaks, O5–O6 breaks and H20 moves from O8 to O6.", "unstable_mode_per_cm": "798i", "that_mode_mostly_changes": ["H4–O5", "Ge2–H4"], "free_energy_at_25_C_kJ_per_mol": {"ωB97M-V": 144.7, "PBE0-D3(BJ)": 121.4, "r²SCAN-D4": 90.5, "LC-ωPBE-D3(BJ)": 169.1, "ωB97M-V in C-PCM": 154.7}, "energy_without_thermal_terms_by_ωB97M-V_kJ_per_mol": 85.6, "centre": "Ge2", "centre's_charge": 0.06, "centre's_neighbours": [{"atoms": "Ge2–H4", "group": "H, which leaves", "length_ang": 1.657, "bond_order": 0.63, "charge": 0.09}, {"atoms": "Ge2–Si1", "group": "SiH₃", "length_ang": 2.386, "bond_order": 1.0, "charge": 0.44, "angle_from_the_leaving_atom": 109}, {"atoms": "Ge2–Si3", "group": "SiH₃", "length_ang": 2.392, "bond_order": 0.99, "charge": 0.43, "angle_from_the_leaving_atom": 107}, {"atoms": "Ge2–O5", "group": "O(O)", "length_ang": 2.746, "bond_order": 0.18, "charge": -0.66, "hydrogen_bonds_accepted": 1, "angle_from_the_leaving_atom": 20}, {"atoms": "Ge2–H13", "group": "H", "length_ang": 1.549, "bond_order": 0.96, "charge": -0.07, "angle_from_the_leaving_atom": 106}], "other_changing_bonds": [{"atoms": "H4–O5", "length_ang": 1.307, "bond_order": 0.32}, {"atoms": "O5–O6", "length_ang": 1.776, "bond_order": 0.63}], "other_imaginary_modes_counted_as_real_per_cm": ["30i"]}, {"point": "the products' complex", "molecules": "GeSi₂H₇O⁻ + 4 H₂O", "free_energy_at_25_C_kJ_per_mol": {"ωB97M-V": -316.5, "PBE0-D3(BJ)": -319.8, "r²SCAN-D4": -321.9, "LC-ωPBE-D3(BJ)": -318.0, "ωB97M-V in C-PCM": -315.6}, "energy_without_thermal_terms_by_ωB97M-V_kJ_per_mol": -384.7, "centre": "Ge2", "centre's_charge": 0.49, "centre's_neighbours": [{"atoms": "Ge2–H4", "group": "H(O), which leaves", "length_ang": 2.852, "bond_order": 0, "charge": 0.37}, {"atoms": "Ge2–Si1", "group": "SiH₃", "length_ang": 2.405, "bond_order": 0.96, "charge": 0.38}, {"atoms": "Ge2–Si3", "group": "SiH₃", "length_ang": 2.404, "bond_order": 0.96, "charge": 0.38}, {"atoms": "Ge2–O5", "group": "O", "length_ang": 1.788, "bond_order": 0.86, "charge": -0.96, "hydrogen_bonds_accepted": 2}, {"atoms": "Ge2–H13", "group": "H", "length_ang": 1.557, "bond_order": 0.92, "charge": -0.11}]}], "barrier": {"at_25_C_kJ_per_mol": {"ωB97M-V": 144.7, "PBE0-D3(BJ)": 121.4, "r²SCAN-D4": 90.5, "LC-ωPBE-D3(BJ)": 169.1, "ωB97M-V in C-PCM": 154.7}, "range_over_the_methods_kJ_per_mol": 78.6, "that_range_as_percent_of_ωB97M-V's_barrier": 54, "by_ωB97M-V_it_runs": "from the separate reactants to saddle 1", "its_parts_by_ωB97M-V_kJ_per_mol": {"energy_in_a_vacuum": 61.5, "the_continuum": 24.1, "zero_point_energy": 1.9, "thermal_enthalpy": -2.0, "minus_T_times_entropy": 59.3}, "the_same_rise_by_the_structures'_B3LYP-D4_kJ_per_mol": 120.6}, "rates": [{"celsius": 25, "barrier_by_ωB97M-V_kJ_per_mol": 144.7, "log10_of_the_rate_per_second_with_1_mol_per_L_of_etchant": {"ωB97M-V": -12.6, "PBE0-D3(BJ)": -8.5, "r²SCAN-D4": -3.1, "LC-ωPBE-D3(BJ)": -16.8, "ωB97M-V in C-PCM": -14.3}, "log10_of_the_dilute_rate_constant_from_the_separate_reactants_by_ωB97M-V_L_per_mol_s": -12.6}, {"celsius": 80, "barrier_by_ωB97M-V_kJ_per_mol": 155.3, "log10_of_the_rate_per_second_with_1_mol_per_L_of_etchant": {"ωB97M-V": -10.1, "PBE0-D3(BJ)": -6.6, "r²SCAN-D4": -2.1, "LC-ωPBE-D3(BJ)": -13.7, "ωB97M-V in C-PCM": -11.6}}], "net_reaction": {"about": "That bond's reaction with the neutral reagent, between separate molecules in the continuum with no explicit water, each at 1 mol/L but for water, which is pure. The path's own products may differ from these, as by taking up water. Against eight measured equilibria, ωB97M-V's net reactions are 28 kJ/mol (109%) too favourable for the four in which HF replaces a borate's OH, and 6 (47%) off on average for the rest.", "smiles": "OO + [SiH3][GeH2][SiH3] >> O + [OH][GeH]([SiH3])[SiH3]", "free_energy_at_25_C_kJ_per_mol": {"ωB97M-V": -346.0, "PBE0-D3(BJ)": -341.7, "r²SCAN-D4": -342.6, "LC-ωPBE-D3(BJ)": -346.3, "CCSD(T)": -354.8, "ωB97M-V in C-PCM": -339.3}, "energy_without_thermal_terms_by_ωB97M-V_kJ_per_mol": -363.0}, "other_saddles_or_held_points": {"about": "These are the structures' own B3LYP-D4 energies, with no thermal terms, above the reactants' complex. None is on the paths above.", "list": [{"between": ["the reactants' complex", "an intermediate with the bond broken and a new group on the centre"], "is_a_saddle": false, "energy_kJ_per_mol": 207.6, "changing_bonds_ang": ["Ge–H 3.11"]}]}, "starts_in_the_search": 23484, "series": ["Ge–H, with H or SiH₃ on the centre, in which what changes is the number of SiH₃ groups on the centre", "MH–H with two M′H₃ groups, in which what changes is the elements M and M′", "GeH(SiH₃)₂–H with each etchant"], "structures_ang": {"the separate cluster": ["Si -1.481 -1.152 -0.720", "Ge -0.502 0.791 0.270", "Si 1.864 0.550 0.514", "H -1.223 -2.344 0.131", "H -2.951 -0.991 -0.875", "H -0.888 -1.396 -2.061", "H -0.806 2.025 -0.609", "H -1.141 1.042 1.655", "H 2.465 1.764 1.126", "H 2.170 -0.618 1.382", "H 2.494 0.328 -0.813"], "the reactants' complex": ["Si -2.364 0.651 0.556", "Ge -0.612 2.001 1.463", "Si 1.268 2.313 0.020", "H -0.129 1.394 2.801", "O 0.680 -1.334 -0.644", "O 2.067 -1.507 -1.077", "O -0.466 -0.191 -2.714", "O -0.395 -3.700 -1.094", "O 0.845 -1.592 1.971", "H -2.808 1.208 -0.747", "H -3.526 0.663 1.487", "H -1.934 -0.754 0.361", "H -1.206 3.391 1.794", "H 0.830 2.404 -1.398", "H 2.235 1.192 0.145", "H 1.977 3.573 0.369", "H 2.472 -0.654 -0.841", "H -0.294 0.758 -2.639", "H -0.026 -0.600 -1.904", "H 0.031 -2.806 -0.910", "H -0.169 -4.244 -0.326", "H 0.754 -0.708 2.353", "H 0.769 -1.455 0.975"], "saddle 1": ["Si -0.031 -1.321 -1.809", "Ge -1.331 0.659 -1.520", "Si -0.270 2.613 -2.400", "H -1.578 0.925 0.096", "O -1.261 0.303 1.201", "O -1.134 -0.193 2.902", "O 1.301 1.047 1.151", "O -0.121 -2.564 2.244", "O 2.412 -1.443 1.755", "H -0.587 -2.426 -0.984", "H 1.369 -1.070 -1.385", "H -0.018 -1.756 -3.232", "H -2.742 0.475 -2.132", "H -0.056 2.493 -3.867", "H -1.087 3.827 -2.138", "H 1.053 2.779 -1.743", "H -0.428 0.414 3.176", "H 1.507 1.353 0.256", "H 0.331 0.781 1.120", "H -0.516 -1.677 2.499", "H -0.488 -2.756 1.368", "H 1.573 -1.925 1.928", "H 2.101 -0.540 1.514"], "the products' complex": ["Si 0.972 -1.284 -1.968", "Ge -1.005 -0.461 -0.874", "Si -1.706 1.640 -1.807", "H -1.767 0.613 1.656", "O -0.655 -0.222 0.863", "O -2.463 1.139 2.172", "O 2.995 -0.650 1.488", "O 1.268 1.531 1.105", "O 0.685 -2.175 1.926", "H 0.709 -1.554 -3.408", "H 1.451 -2.546 -1.342", "H 2.066 -0.281 -1.882", "H -2.148 -1.507 -1.033", "H -0.642 2.660 -1.600", "H -2.949 2.136 -1.157", "H -1.959 1.529 -3.270", "H -2.183 2.062 2.088", "H 2.509 0.188 1.319", "H 2.266 -1.290 1.653", "H 0.499 0.872 0.997", "H 1.337 1.972 0.246", "H 0.120 -1.438 1.502", "H 0.602 -2.931 1.326"]}, "run_times": ["search by a learned potential (OrbMol-v2) plus a model of solvation, 6 runs (11 to 23 atoms): 15 to 1,402 s each on 16 vCPUs (AMD EPYC).", "convergence of saddles, with the descents to their ends, by B3LYP-D4 in C-PCM water, in PySCF, 3 runs (23 atoms): 290 to 1,490 s each on 8 vCPUs (AMD EPYC).", "relaxation of the lowest candidates by B3LYP-D4 in C-PCM water, in PySCF, 4 runs (23 atoms): 312 to 390 s each on 8 vCPUs (AMD EPYC, Intel Xeon).", "vibrations by B3LYP-D4 in C-PCM water, in PySCF, 3 runs (23 atoms): 405 to 609 s each on 16 vCPUs (AMD EPYC, Intel Xeon).", "relaxation of the lowest candidates by B3LYP-D4 in C-PCM water, in PySCF, 5 runs (3 to 12 atoms): 17 to 139 s each on 4 vCPUs (AMD EPYC).", "vibrations by B3LYP-D4 in C-PCM water, in PySCF, 5 runs (3 to 12 atoms): 7 to 249 s each on 4 vCPUs (AMD EPYC).", "search by a learned potential (OrbMol-v2) plus a model of solvation, 2 runs (3 to 4 atoms): 10 to 60 s each on 4 vCPUs (AMD EPYC).", "def2-TZVPD single points in PySCF, in four functionals in SMD water, and in ωB97M-V also in C-PCM and a vacuum, 8 runs (3 to 23 atoms): 18 to 753 s each on 4 vCPUs (AMD EPYC, Intel Xeon)."]}